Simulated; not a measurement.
{"formula": "Y2ScCu", "space_group": "Pnma", "property": "Bader charges", "method": {"name": "r²SCAN, with Bader's analysis of the density", "program": "our DFT code", "known_error": "In our tests on over 100 crystals, our DFT code's and VASP's mean charges of an element differed by 0.01 e in the median, and by about 0.3 e at most, in perchlorates, where our DFT code's match a calculation with all the electrons."}, "notes": ["A Bader charge is not an oxidation state: in a salt it's usually smaller, and in an alloy it also counts how the atoms share the space.", "Our own script averages the atoms' charges, and gives any maximum of the density on a bond between two like atoms of a non-metal or metalloid to those atoms.", "Electrons between the atoms, as in an electride, count as an atom's unless the density has a maximum there."], "caution": "Some of these results are doubtful; see the notes after them.", "structure": {"cell": {"a": 6.697, "b": 9.355, "c": 6.423}, "sites": [["Y", "8d", 0.2021, 0.0607, 0.1968], ["Sc", "4c", 0.0285, 0.25, 0.6282], ["Cu", "4c", 0.4194, 0.25, 0.4831]], "relaxed_in": "r²SCAN", "starting_structure": "a calculated one from the Alexandria database"}, "values": {"mean_charges_e": {"Y": null, "Sc": null, "Cu": -2.72}, "mean_basin_volumes_Å3": {"Y": 21.4, "Sc": 18.6, "Cu": 35.5}, "electrons_outside_the_atoms_per_formula_unit": null}, "ground_state": {"method": "r²SCAN", "program": "our DFT code", "energy_above_hull_meV_per_atom": 45, "magnetic_order": "none"}, "notes_on_the_results": {"notes": ["The density has maxima away from the nuclei, whose 0.40 electrons per formula unit belong to no atom.", "Some are so faint that a small change of the density could remove them. Y has +1.10 e with them and about +0.96 without and Sc has +0.93 e with them and about +0.79 without, so these charges are not settled.", "The basins leave out 4% of the cell, where the density is under 0.001 electrons per bohr³ or belongs to no atom."]}, "run_times": {"this_property": ["Our DFT code, r²SCAN single point with Bader charges (16 atoms, 240 k-points): 24 s on 16 vCPUs (Intel Xeon)."]}}